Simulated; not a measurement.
{"formula": "SnGeO4", "space_group": "Cmmm", "property": "Raman spectrum", "method": {"name": "harmonic modes at Γ, from force constants, Born charges and Raman tensors by perturbation theory in r²SCAN, with Placzek's formula for a powder's areas at 532 nm and 300 K, off resonance", "program": "The DFT code, with our own scripts for the modes, their symmetries and their areas", "known_error": "In our tests on 40 insulators, half of 110 measured Raman lines were met within 1.4%, and nine in ten within 7%; the line of largest area was the one that is measured strongest in 8 of 10 crystals (whose spectra we took from memory), and no efficiency was set against a measured one."}, "notes": ["Strongest means of largest area. Widths aren't calculated, and a narrow line may stand taller.", "Only a few kinds of bond are examined in naming a mode's motion, so it may also stretch others.", "The values leave out spin–orbit coupling.", "The remaining notes are on the crystal's structure and ground state.", "The gap of an oxide of Zn, Cd, In or tetravalent Sn in r²SCAN is often half the real one."], "caution": "Some of these results are doubtful; see the notes after them.", "values": {"lines_allowed_by_symmetry": 6, "strongest_line_cm-1": 655, "strongest_line_percent_of_area": 61, "strongest_line_efficiency_1e-9_per_cm_per_sr": 54, "total_efficiency_1e-9_per_cm_per_sr": 90, "lines": [{"frequency_cm-1": 133, "symmetry": "B1g", "area_percent_of_strongest": 7, "kinetic_energy_and_motion": "O 100%"}, {"frequency_cm-1": 402, "symmetry": "B3g", "area_percent_of_strongest": "<1", "kinetic_energy_and_motion": "O 100%; stretches Ge–O"}, {"frequency_cm-1": 423, "symmetry": "B1g", "area_percent_of_strongest": 2, "kinetic_energy_and_motion": "O 100%"}, {"frequency_cm-1": 541, "symmetry": "B2g", "area_percent_of_strongest": 2, "kinetic_energy_and_motion": "O 100%"}, {"frequency_cm-1": 655, "symmetry": "Ag", "area_percent_of_strongest": 100, "kinetic_energy_and_motion": "O 100%; stretches Ge–O"}, {"frequency_cm-1": 808, "symmetry": "Ag", "area_percent_of_strongest": 54, "kinetic_energy_and_motion": "O 100%; stretches Ge–O"}], "optical_modes_by_where_symmetry_allows_them": {"Raman": "2Ag + 2B1g + B2g + B3g", "infrared": "3B1u + 3B2u + 3B3u"}, "mean_electronic_permittivity": 4.14}, "structure": {"cell": {"a": 6.428, "b": 6.545, "c": 3.043}, "sites": [["Sn", "2a", 0, 0, 0], ["Ge", "2c", 0.5, 0, 0.5], ["O", "4h", 0.2084, 0, 0.5], ["O", "4i", 0, 0.3166, 0]], "relaxed_in": "r²SCAN", "starting_structure": "a calculated one from the Open Quantum Materials Database"}, "ground_state": {"method": "r²SCAN", "program": "dft", "energy_above_hull_meV_per_atom": 51, "magnetic_order": "none"}, "notes_on_the_results": {"notes": ["In the vibration at 655 cm⁻¹, with the largest move of an atom taken as 0.1 Å, the first-order changes of length include −0.06 to +0.10 Å for Ge–O (1.87 to 1.94 Å long, and changing most at 1.87) and −0.07 to +0.09 Å for Sn–O (2.03 to 2.07 Å long, and changing most at 2.07).", "With a least direct gap of only 1.83 eV in r²SCAN, the Raman strengths are rough, and in our test a gap of 1.2 eV gave ZnO the wrong strongest line. They grow fast as a gap narrows, so any error in the gap shows in them, and a laser of 2.33 eV that is near the real gap, or above it, gives other strengths, by resonance.", "A separate calculation of its harmonic spectrum, by frozen waves, found no imaginary mode at its own wavevectors."]}, "run_times": {"this_property": ["r²SCAN DFPT Γ-point phonons, permittivity and Born charges with their ground state (6 atoms, 216 k-points, further k-points of its own for the field's response): 48 s on 4 vCPUs (Intel Xeon 6975P-C).", "r²SCAN DFPT Raman tensors and χ⁽²⁾ with their ground state (6 atoms, 200 k-points, 768-point k-mesh for the density and further k-points of its own for the field's response): 1.8 min on 16 vCPUs (AMD EPYC).", "Together these used 31 vCPU-minutes."]}}